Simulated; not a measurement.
{"formula": "Ca2MnN3", "space_group": "C2/c", "property": "electric field gradients and quadrupole couplings", "method": {"name": "r²SCAN", "program": "dft", "known_error": "In our tests on 74 crystals, none a known magnet or with a U, 83 quadrupole couplings lay typically 10% from the measured ones, but small ones can be far off, and in four salts with nearly degenerate d orbitals Fe's Mössbauer splittings were mostly 1.6 to 3 times too large."}, "notes": ["The gradients are for atoms at rest. Vzz is the tensor's principal value of largest size. A coupling is the size of eQVzz/h, for the isotope's tabulated quadrupole moment Q (Stone, IAEA, INDC(NDS)-0833, 2021). A site's number counts its element's sites in the structure's order.", "The gradients are those of the magnetic state, whose order, uneven filling of the orbitals or slight distortion can give a site a gradient or an asymmetry that the structure's symmetry forbids. Where it makes a site's atoms differ, the largest is given. An NQR line leaves out the hyperfine field of that order, which would split it.", "The remaining notes are on the crystal's structure and ground state.", "r²SCAN can choose the wrong magnetic order, or give one to a crystal that really has none."], "caution": "Some of these results are doubtful; see the notes after them.", "structure": {"cell": {"a": 5.395, "b": 10.339, "c": 11.547, "beta": 91.78}, "sites": [["Ca", "8f", 0.2395, 0.2012, 0.3535], ["Ca", "8f", 0.2414, 0.1107, 0.9236], ["Mn", "8f", 0.2416, 0.4984, 0.8379], ["N", "4e", 0, 0.4282, 0.25], ["N", "4e", 0, 0.9819, 0.25], ["N", "8f", 0.2085, 0.3345, 0.8664], ["N", "8f", 0.2355, 0.0935, 0.5393]], "relaxed_in": "r²SCAN", "starting_structure": "a guess, made by putting other elements into another crystal's structure, and relaxing or resizing it with learned potentials"}, "values": {"sites": {"Ca1": {"Vzz_1e21_V_per_m2": -2.86, "asymmetry": 0.09, "isotope": "43Ca", "quadrupole_coupling_size_MHz": 2.82, "highest_NQR_line_MHz": 0.605}, "Ca2": {"Vzz_1e21_V_per_m2": -2.25, "asymmetry": 0.84, "isotope": "43Ca", "quadrupole_coupling_size_MHz": 2.22, "highest_NQR_line_MHz": 0.44}, "Mn": {"Vzz_1e21_V_per_m2": 1.81, "asymmetry": 0.89, "Vzz_axis": "at 50° to its shortest bond (to N)", "isotope": "55Mn", "quadrupole_coupling_size_MHz": 14.5, "highest_NQR_line_MHz": 3.89}, "N1": {"Vzz_1e21_V_per_m2": -2.13, "asymmetry": 0.25, "isotope": "14N", "quadrupole_coupling_size_MHz": 1.05, "highest_NQR_line_MHz": 0.854}, "N2": {"Vzz_1e21_V_per_m2": 1.3, "asymmetry": 0.33, "isotope": "14N", "quadrupole_coupling_size_MHz": 0.643, "highest_NQR_line_MHz": 0.535}, "N3": {"Vzz_1e21_V_per_m2": 0.74, "asymmetry": 0.9, "isotope": "14N", "quadrupole_coupling_size_MHz": 0.366, "highest_NQR_line_MHz": 0.357}, "N4": {"Vzz_1e21_V_per_m2": -1.27, "asymmetry": 0.8, "isotope": "14N", "quadrupole_coupling_size_MHz": 0.627, "highest_NQR_line_MHz": 0.595}}}, "ground_state": {"method": "r²SCAN", "program": "dft", "energy_above_hull_meV_per_atom": 0, "magnetic_order": "antiferromagnetic"}, "notes_on_the_results": {"notes": ["By Löwdin's projections, Mn's d orbitals hold 5.41 electrons, and dxy + dx²−y² − (dxz + dyz)/2 − dz² is 0.00, with z along the axis of Vzz. These counts move charge from anions to cations, so they compare only between sites with like neighbours, and to about 0.03 electron. A positive imbalance makes Vzz more positive, but uneven p orbitals, which aren't counted, often outweigh it.", "Where the asymmetry is near 1, Vzz's sign and axis say little.", "The remaining notes are on the crystal's structure and ground state.", "Without a U, the gap in r²SCAN of a compound with moments on an open d shell can be several times too narrow."]}, "run_times": {"this_property": ["r²SCAN single point with electric field gradients (48 atoms, 64 k-points, spin-polarised): 56 s on 16 vCPUs (AMD EPYC).", "r²SCAN single point (48 atoms, 64 k-points, spin-polarised): 91 s on 16 vCPUs (AMD EPYC).", "Together these used 39 vCPU-minutes."]}}